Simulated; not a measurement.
{"formula": "TiSnS4", "space_group": "C2/m", "property": "phonon spectrum", "method": {"name": "harmonic phonons by finite displacements in r²SCAN+rVV10", "program": "Our DFT code for the forces and phonopy 4.13 for the interpolation, with our own scripts for the force constants and sums", "known_error": "In our tests of r²SCAN, 11 of 136 crystals with a measured structure had an imaginary mode, and in 7 crystals whose lowest mode was at 20i to 73i cm⁻¹, VASP's lay within 9 cm⁻¹ of it."}, "notes": ["The force constants are from frozen waves at 6 distinct wavevectors, on a superlattice that is at least 7 Å across.", "The electrons are smeared by 0.15 eV, which weakens any anomaly that comes from the Fermi surface.", "The zone's boundary is listed only where a wave doubles the cell.", "In a metal an imaginary mode can depend on the functional: in our test on a compound without moments, one of about 70i cm⁻¹ in r²SCAN was a real 75 in PBEsol.", "The k-points can move a metal's low modes far: in our tests a denser mesh raised one by half in one metal, and made a large imaginary one real in another.", "The dispersion's lines are in the reciprocal axes of the conventional cell, and run from Γ up to the wave that doubles the primitive cell. A point with * is interpolated, which is least sure for the lowest branches, and can make a real mode imaginary. On a superlattice under 10 Å across, a low mode with * can be off by half or more, as one was in our test of HfVGe.", "A negative frequency is an imaginary one.", "Wavevectors q are in the reciprocal axes of the conventional cell.", "The values leave out spin–orbit coupling."], "caution": "Some of these results are doubtful; see the notes after them.", "values": {"has_imaginary_modes": true, "most_imaginary_frequency_cm-1": -103, "most_imaginary_at": "q = (1, 0, 1/2)", "highest_frequency_cm-1": 381, "optical_frequencies_at_gamma_cm-1": [-102, 45, 115, 137, 161, 209, 220, 230, 250, 254, 266, 316, 321, 335, 359], "frequencies_at_zone_boundary_cm-1": {"q = (1, 0, 1/2)": [-103, 51, 54, 76, 99, 115, 142, 203, 220, 235, 244, 264, 275, 276, 310, 311, 336, 358], "q = (1, 0, 0)": [-100, 28, 29, 49, 56, 120, 148, 166, 202, 216, 221, 255, 259, 264, 310, 316, 342, 381], "q = (0, 0, 1/2)": [-99, 47, 47, 73, 96, 110, 138, 214, 221, 230, 244, 260, 279, 286, 315, 323, 328, 338], "q = (1/2, 1/2, 1/2)": [-51, 26, 76, 98, 147, 158, 192, 203, 213, 239, 263, 264, 273, 300, 309, 321, 333, 342], "q = (1/2, 1/2, 0)": [-49, 62, 63, 105, 152, 167, 190, 221, 222, 237, 248, 268, 292, 300, 312, 314, 321, 324]}, "dispersion_cm-1": {"(ζ, 0, 0)": {"ζ = 0": [-102, 0, 0, 0, 45, 115, 137, 161, 209, 220, 230, 250, 254, 266, 316, 321, 335, 359], "ζ = 1/4*": [-101, 11, 11, 20, 46, 116, 139, 162, 208, 220, 228, 251, 255, 266, 315, 319, 337, 363], "ζ = 1/2*": [-101, 20, 20, 37, 49, 118, 143, 163, 206, 219, 225, 252, 257, 266, 313, 317, 339, 371], "ζ = 3/4*": [-100, 26, 27, 47, 53, 119, 146, 165, 203, 217, 222, 254, 259, 265, 311, 316, 341, 378], "ζ = 1": [-100, 28, 29, 49, 56, 120, 148, 166, 202, 216, 221, 255, 259, 264, 310, 316, 342, 381]}, "(0, ζ, 0)": {"ζ = 0": [-102, 0, 0, 0, 45, 115, 137, 161, 209, 220, 230, 250, 254, 266, 316, 321, 335, 359], "ζ = 1/4*": [-22, 42, 71, 120, 126, 135, 160, 203, 228, 228, 250, 255, 265, 275, 310, 310, 321, 328], "ζ = 1/2*": [-49, 60, 65, 105, 151, 168, 190, 222, 222, 237, 248, 267, 292, 299, 313, 315, 320, 325], "ζ = 3/4*": [23, 51, 71, 118, 130, 135, 168, 201, 226, 228, 249, 262, 266, 279, 305, 315, 320, 336], "ζ = 1": [-100, 28, 29, 49, 56, 120, 148, 166, 202, 216, 221, 255, 259, 264, 310, 316, 342, 381]}, "(0, 0, ζ)": {"ζ = 0": [-102, 0, 0, 0, 45, 115, 137, 161, 209, 220, 230, 250, 254, 266, 316, 321, 335, 359], "ζ = 1/8*": [-101, -5, 23, 41, 49, 114, 138, 178, 214, 221, 227, 248, 255, 271, 314, 320, 339, 356], "ζ = 1/4*": [-100, 13, 44, 55, 78, 109, 138, 212, 221, 221, 227, 249, 258, 278, 312, 319, 343, 347], "ζ = 3/8*": [-99, 31, 55, 63, 102, 102, 138, 216, 221, 226, 242, 260, 266, 284, 312, 320, 334, 343], "ζ = 1/2": [-99, 47, 47, 73, 96, 110, 138, 214, 221, 230, 244, 260, 279, 286, 315, 323, 328, 338]}}, "density_of_states": {"bin_width_cm-1": 20, "percent_of_modes": [1, 2, 6, 4, 4, 3, 3, 5, 3, 3, 8, 9, 7, 9, 6, 12, 8, 2, 0, 0], "percent_imaginary": 4.8}, "mean_frequency_cm-1": null, "zero_point_energy_meV_per_atom": null, "vibrational_entropy_J_per_K_mol_atoms": null, "isochoric_heat_capacity_J_per_K_mol_atoms": null}, "structure": {"cell": {"a": 13.171, "b": 3.535, "c": 6.238, "beta": 117.33}, "sites": [["Ti", "2a", 0, 0, 0], ["Sn", "2d", 0, 0.5, 0.5], ["S", "4i", 0.1229, 0, 0.4443], ["S", "4i", 0.3801, 0, 0.0343]], "relaxed_in": "r²SCAN+rVV10", "starting_structure": "a calculated one from the Alexandria database"}, "ground_state": {"method": "r²SCAN+rVV10", "program": "our DFT code", "energy_above_hull_meV_per_atom": 74, "magnetic_order": "none"}, "notes_on_the_results": {"notes": ["The imaginary modes weren't calculated again with more k-points, although too few can make one where the bands are steep.", "There are imaginary modes at 6 of the 6 wavevectors that were calculated. The lowest calculated mode is 103i cm⁻¹ at q = (1, 0, 1/2). It has 88% of its kinetic energy on Ti and 12% on S, and moves the atoms mostly along b. Ti moves furthest. So the crystal, as calculated, would distort at 0 K, unless zero-point motion prevents it. Heat can make such a structure stable, which harmonic phonons can't show.", "The sums over the modes don't count as values, since they need every mode to be real. With every imaginary mode, which is 4.8% of all, taken as a real one of the same size, the sums over the zone give a mean frequency of 205 cm⁻¹, a zero-point energy of 38.1 meV per atom, and at 298 K an entropy of 31.2 and a heat capacity of 22.7 J/(K·mol of atoms).", "It's calculated as a metal, without LO–TO splitting, so if the real crystal has a gap, the top of each band of modes may be too low.", "The remaining notes are on the crystal's structure and ground state.", "The ground state's bands, in r²SCAN+rVV10, touch or overlap only slightly, and that functional can close a real gap."]}, "run_times": {"this_property": ["Our DFT code, r²SCAN+rVV10 single point, 58 runs: from 10 s (6 atoms, 768 k-points) to 57 s (12 atoms, 384 k-points) on 16 vCPUs, summing to 25 min.", "phonopy, phonon spectrum and thermal properties from given force constants (6 atoms): 1 s on 4 vCPUs (AMD EPYC).", "phonopy, phonon density of states from given force constants (6 atoms): 1 s on 4 vCPUs (AMD EPYC).", "phonopy, phonon dispersion from given force constants (6 atoms): 2 s on 4 vCPUs (AMD EPYC).", "Together these used 6.6 vCPU-hours."]}}